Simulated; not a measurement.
{"formula": "LaNiRhAl2", "space_group": "P4/nmm", "property": "relaxed structure and formation energy", "method": {"name": "r²SCAN", "program": "dft", "known_error": "On alloys and other crystals with few anions or none in our tests, it missed measured formation enthalpies by 0.05 eV per atom and volumes by 1.5% on average. Its competing phases and elements may have used any of our builds. Put on one zero, their energies agreed within 0.13 meV per atom in nine of ten, but about one magnetic run in fifty ended in another state."}, "notes": ["A learned potential took the relaxation's first steps, and DFT finished it. No distortion of lower symmetry was looked for, except any that an order of spins or orbitals brings, so the crystal may be unstable against one.", "The hull is built from a list of measured and predicted phases of these elements, in the same method. Most of those were relaxed by a learned potential and then loosely by DFT, which in a few left the potential's cell as it was.", "In our tests the cohesive energies of 22 transition metals missed by 0.4 eV per atom on average, and a compound carries its elements' errors in proportion.", "The states at the Fermi level are averaged over about 0.1 eV.", "A label such as Al1 counts that element's sites, in the structure's order.", "The formation energy is relative to double hcp La, ferromagnetic fcc Ni, fcc Rh and fcc Al.", "Our list of phases has no other structure of this formula, so none was compared."], "structure": {"origin_choice": 2, "cell": {"a": 4.294, "c": 9.845}, "sites": [["La", "2c", 0.25, 0.25, 0.2454], ["Ni", "2c", 0.25, 0.25, 0.6263], ["Rh", "2a", 0.75, 0.25, 0], ["Al", "2b", 0.75, 0.25, 0.5], ["Al", "2c", 0.25, 0.25, 0.8761]], "relaxed_in": "r²SCAN", "before_relaxation": {"source": "a calculated one from the Open Quantum Materials Database", "space_group": "P4/nmm", "origin_choice": 2, "cell": {"a": 4.312, "c": 9.872}, "sites": [["La", "2c", 0.25, 0.25, 0.2445], ["Ni", "2c", 0.25, 0.25, 0.6261], ["Rh", "2a", 0.75, 0.25, 0], ["Al", "2b", 0.75, 0.25, 0.5], ["Al", "2c", 0.25, 0.25, 0.8747]]}}, "values": {"formation_energy_eV_per_atom": -0.741, "energy_above_hull_meV_per_atom": 48, "cohesive_energy_eV_per_atom": 4.98, "band_gap_eV": 0.0, "states_at_fermi_level_per_eV_per_atom": 0.54, "unenhanced_sommerfeld_coefficient_mJ_per_K2_per_mol_of_atoms": 1.28, "density_g_per_cm3": 6.48, "volume_Å3_per_atom": 18.16, "magnetic_order": "none", "dimensions_of_bonding": 3, "is_polar": false, "nearest_neighbours_Å": {"Ni–Al": 2.46, "Rh–Al": 2.47, "La–Rh": 3.23}, "neighbours": {"La": "4 Rh at 3.23 Å, 8 Al (4 at 3.26 and 4 at 3.30 Å) and 4 Ni at 3.29 Å", "Ni": "5 Al (1 at 2.46 and 4 at 2.48 Å) and 4 La at 3.29 Å", "Rh": "4 Al at 2.47 Å, 4 Rh at 3.04 Å and 4 La at 3.23 Å [distorted cuboctahedron]", "Al1": "4 Ni at 2.48 Å, 4 Al at 3.04 Å and 4 La at 3.30 Å", "Al2": "1 Ni at 2.46 Å, 4 Rh at 2.47 Å and 4 La at 3.26 Å"}, "shortest_distances_of_other_pairs_Å": {"Ni–Ni": 3.93}, "lowest_mixture_of_other_formulas": [{"formula": "LaRhAl", "space_group": "Pnma", "share_of_atoms": 0.6, "formation_energy_eV_per_atom": -0.864, "structure_is_from": "the Materials Project"}, {"formula": "NiAl", "space_group": "Pm-3m", "share_of_atoms": 0.4, "formation_energy_eV_per_atom": -0.676, "structure_is_from": "the Materials Project"}], "energy_above_that_mixture_meV_per_atom": 48}, "notes_on_the_results": {"notes": ["No lower state came from starting with parallel or opposed spins."]}, "run_times": {"relaxation_and_ground_state": ["The learned potential PET-OMat, first guess at the structure, which DFT may not use (10 atoms): 7 s on 4 vCPUs (Intel Xeon).", "r²SCAN single point, 8 runs (10 atoms): from 5 s (192 k-points, light settings) to 20 s (192 k-points, spin-polarised, light settings) on 4 vCPUs (AMD EPYC), summing to 94 s.", "r²SCAN single point, 4 runs (20 atoms, spin-polarised, light settings): from 14 s (98 k-points) to 18 s (96 k-points) on 16 vCPUs (AMD EPYC), summing to 64 s.", "r²SCAN relaxation (10 atoms, 216 k-points, 4 steps): 18 s on 4 vCPUs (AMD EPYC).", "r²SCAN single point with band energies (10 atoms, 256 k-points, bands at 126 k-points): 7 s on 16 vCPUs (AMD EPYC).", "Together these used 27 vCPU-minutes."]}}